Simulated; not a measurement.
{"property": "capture of carriers at a defect's level", "host": "β-Si₃N₄", "formula": "Si3N4", "space_group": "P6_3/m", "defect": "Hf on a site of Si next to P on a site of Si", "symbol": "Hf_Si–P_Si", "level": "(-2/-3)", "method": "Every value is calculated by DFT, and not measured, in our plane-wave PAW DFT code. Each is under its method's name: the screened hybrid HSE06; DD-r²SCAN, which is r²SCAN with a share of 1/ε∞ = 0.248 of unscreened exact exchange; the middle-range hybrid HISS; or plain r²SCAN, whose gap is too narrow. The cell has 168 sites, on r²SCAN's lattice, with one mean-value k-point and smooth cutoffs centred on 480 eV (HSE06 and HISS) and 510 eV (DD-r²SCAN and r²SCAN). Each charge's start came from a search of many sites, shapes and spins in r²SCAN and HSE06, on an earlier build. HSE06 relaxed those starts. To find two states that a downhill path joins, one charge's structure is then given the other charge and relaxed. Each method relaxed both states at those spins, and followed each along the line through the minima, with closed shells kept unpolarised. Lower electronic states were searched for at both minima's structures, and not at the other points. The points take a looser SCF tolerance than the default, which moved a test's energy by under 0.2 meV. Where the carrier leaves its orbital on the defect, the difference of the two curves is extended as a straight line. Levels have Kumagai and Oba's correction (Phys. Rev. B 89, 195205), and count from that method's own band edges. The ions beyond the cell are added, as a second vibration that a point charge displaces, to the relaxation energies, Huang–Rhys factors, light, barriers and cross-sections. Cross-sections follow Alkauskas, Yan and Van de Walle (Phys. Rev. B 90, 075202), on each method's anharmonic curves. All take HSE06's electron–phonon coupling with the bands within 26 meV of the edge, uncorrected for the cell's charge, and a point charge's Sommerfeld factor at HSE06's harmonic mean mass. That analysis is by our own code. There is no spin–orbit coupling, dispersion term, vibrational entropy or narrowing of the gap by vibrations.", "lab_check": {"result": "This kind missed most of the marks that were set before it was compared with measurements. Only its levels passed. The figures are HSE06's, mostly for Si, Ge and GaN, and no gate oxide or silicon nitride was checked.", "levels": "Passed in HSE06 and DD-r²SCAN, and missed in the other two. 55 of 57 were found, and missed by 0.13 eV on average (10% of the gap), and by up to 0.67. DD-r²SCAN's missed by 0.13, HISS's by 0.18 and r²SCAN's by 0.28. Differences within a host missed by 0.14 eV, which is 90% of their mean size, though those over 0.2 eV had the right sign in 93% of pairs. The only three in oxides (Ga₂O₃ and ZnO) were all about 0.4 eV too shallow (34 to 71% of their depth). HSE06's gaps of GaN and AlN are 8% too narrow, and the other hybrids' 5 to 16% too wide. Oxides' gaps may be further off.", "relaxation_energies": "Missed. 20 were too large by 0.17 eV on average (53% of the measured mean), as an offset and not a factor, and the other hybrids' were larger still. In GaN about 0.07 eV of that comes from how the measured ones are defined. Changes within a host were good to 28%, and those over 0.1 eV had the right sign in 96% of pairs. Ten phonon energies were 37% too low, largely as they leave out the ions beyond the cell.", "light": "Missed. All 16 energies were too low, by 0.45 eV on average (17%; DD-r²SCAN's missed by 12% and HISS's by 11%) and by up to 1.3 in ZnO, though changes over 0.2 eV within a host all had the right sign. Ten widths in GaN were within 11% on average, but their order was unreliable.", "cross_sections": "Missed badly. 30 of 44 got a value. The 16 that release under three times their relaxation energy were off by a median factor of 10, and by up to 10⁵. The other 14 were off by a median factor of about 6,000, and by up to 10¹⁰ or more, nearly all too low, as were all 7 at attractive centres.", "barriers": "Missed. The cross-sections' own had a value for only 11, which missed by 0.02 eV on average, or as much as their size. Of the 16 classical barriers on the curves, 8 were under 0.1 eV, and the rest were 0.12 to 2.3 eV. So a high barrier or a small cross-section here doesn't show that the real capture is slow."}, "known_error": "A random sample, of 69 levels of 25 defects, was repeated in HSE06 in a cell about twice as large, at one k-point. In gaps over 2 eV the levels moved by 0.3% of the gap on average, the relaxation energies by 1.5% of their mean and the barriers by 5% of theirs. In narrower gaps those were 1.3%, 7% and 27%, the last mostly in a few cases. Cross-sections typically moved under twofold, but at worst by over 10⁵ (in Ge). By the later, fuller set of those repeats, about one in nine distances between the minima, and one in seven Huang–Rhys factors, moved by 10% or more. Searching 26 crossings in all coordinates changed their barriers by about 20% of their mean, and lowered 5 by over 0.1 eV. In a small cell, VASP's HSE06 repeated 172 sums of the two relaxation energies to 0.3% of their mean in the wider gaps, and to 0.5% in the narrower. In one more it ended in another electronic state, and was 55% higher. A barrier that rests on an extended curve is rough. Searching 61 defects again, with three times the random moves, found a lower state at 7 of their 183 stable charges (4%).", "definitions": "Q is the mass-weighted distance along the straight line from the higher charge's minimum (x = 0) to the lower's (x = 1). A charge's relaxation energy is its energy at the other's structure above its own minimum. Its phonon energy is from the cell's curvature along Q about that minimum, and its Huang–Rhys factor counts the phonons in its relaxation. A barrier on the curves is the least classical energy at which the two states meet, with the carrier at its band's edge. Tunnelling or a crossing off the line can make a real activation energy far lower, and a repulsive centre's field adds to it. Marcus's is (released − λ)²/4λ, for the mean relaxation energy λ, where the two are within twofold. A capture is inverted if it releases more than the final charge's relaxation energy. Light's energies are vertical ones, between the level and that band's edge. They're given where they lie in the gap and both charges keep the carrier on the defect, and don't show that it glows. A width is at half height, for a Gaussian. It takes one vibration along the line for all those in the cell, and so is narrower than they would give wherever soft and stiff ones both take part. A cross-section is for direct capture by many phonons alone, into one final structure, and is the coefficient over √(3kT/m), with the density-of-states mass. It leaves out capture through excited or hydrogen-like states, other vibrations, Auger capture and light, so a real one can be far larger. The carrier is taken to be in its band, though many oxides trap holes by themselves. A host's atom between the sites, with an empty site beside it, has sometimes just swung aside by about 1 Å, with its bonds whole. A small v is a vacancy.", "notes_with_values_in_HSE06_unless_they_name_another_method": ["Some of these results are doubtful; see the notes after them."], "band_gap_eV": {"HSE06": 5.77, "DD-r²SCAN": 6.95, "HISS": 6.62, "r²SCAN": 4.99}, "level_above_valence_band_eV": {"HSE06": 3.53, "DD-r²SCAN": 4.13, "HISS": 3.94, "r²SCAN": 2.96}, "distance_between_the_minima_u½Å": {"HSE06": 3.57, "DD-r²SCAN": 3.44, "HISS": 3.73, "r²SCAN": 3.24}, "longest_move_of_an_atom_Å": {"HSE06": 0.24, "DD-r²SCAN": 0.23, "HISS": 0.25, "r²SCAN": 0.21}, "part_of_each_relaxation_energy_from_ions_beyond_the_cell_eV": 0.21, "states": [{"charge": -2, "net_spin_μB": 1, "structure_in_HSE06": "One Hf lies between the sites, with 7 N at 1.93 to 2.88 Å. One P lies between the sites, with 2 N at 1.73 to 1.75 Å. A 4-fold site of Si is empty, 1.17 Å from the Hf and 3.51 Å from the P. A 4-fold site of Si is empty, 1.87 Å from the Hf and 1.65 Å from the P. The two empty sites are 2.91 Å apart. Those two atoms are 2.83 Å apart. Of the host's other atoms, these have drawn together: N–Si from 3.11 to 1.91 Å.", "relaxation_energy_eV": {"HSE06": 0.84, "DD-r²SCAN": 0.88, "HISS": 0.91, "r²SCAN": 0.79}, "phonon_energy_meV": {"HSE06": 20, "DD-r²SCAN": 22, "HISS": 21, "r²SCAN": 22}, "Huang_Rhys_factor": {"HSE06": 32.0, "DD-r²SCAN": 32.0, "HISS": 36.0, "r²SCAN": 28.0}}, {"charge": -3, "net_spin_μB": 0, "structure_in_HSE06": "One Hf lies between the sites, with 6 N at 1.94 to 2.86 Å. One P lies between the sites, with 2 N at 1.83 Å. A 4-fold site of Si is empty, 1.39 Å from the Hf and 3.57 Å from the P. A 4-fold site of Si is empty, 1.63 Å from the Hf and 1.75 Å from the P. The two empty sites are 2.91 Å apart. Those two atoms are 2.69 Å apart. Of the host's other atoms, these have drawn together: N–Si from 3.11 to 1.83 Å.", "relaxation_energy_eV": {"HSE06": 0.93, "DD-r²SCAN": 0.96, "HISS": 1.0, "r²SCAN": 0.88}, "phonon_energy_meV": {"HSE06": 23, "DD-r²SCAN": 24, "HISS": 23, "r²SCAN": 24}, "Huang_Rhys_factor": {"HSE06": 34.0, "DD-r²SCAN": 33.0, "HISS": 36.0, "r²SCAN": 30.0}}], "electron_capture": {"reaction": "Hf_Si–P_Si(-2) + e⁻ → Hf_Si–P_Si(-3)", "centre": "repulsive", "energy_released_eV": {"HSE06": 2.24, "DD-r²SCAN": 2.82, "HISS": 2.69, "r²SCAN": 2.03}, "Marcus's_barrier_eV": {"HSE06": 0.52, "DD-r²SCAN": 0.98, "HISS": 0.79, "r²SCAN": 0.43}, "emitted_light_eV": {"HSE06": 1.3, "DD-r²SCAN": 1.86, "HISS": 1.69, "r²SCAN": 1.15}, "its_width_at_0_K_eV": {"HSE06": 0.49, "DD-r²SCAN": 0.5, "HISS": 0.49, "r²SCAN": 0.49}, "absorbed_light_that_frees_the_carrier_eV": {"HSE06": 3.07, "DD-r²SCAN": 3.7, "HISS": 3.59, "r²SCAN": 2.82}, "doubts_on_the_cross_section": "The coupling along the line is very weak, as it is where symmetry forbids it, so other vibrations, or a band just past the edge, may carry the capture. A point charge overstates the repulsion of so heavy or weakly screened a carrier.", "direct_multiphonon_cross_section_at_300_K_cm²": {"HSE06": "under 1e-24", "DD-r²SCAN": "under 1e-24", "HISS": "under 1e-24", "r²SCAN": "under 1e-24"}, "in_HSE06": {"coupling_eV_per_u½Å": 0.0021, "coupling_taken_at": "Hf_Si–P_Si(-3)", "Sommerfeld_factor_at_300_K": 1.1e-05}}, "hole_capture": {"reaction": "Hf_Si–P_Si(-3) + h⁺ → Hf_Si–P_Si(-2)", "centre": "attractive", "energy_released_eV": {"HSE06": 3.53, "DD-r²SCAN": 4.13, "HISS": 3.94, "r²SCAN": 2.96}, "barrier_rests_on_an_extended_curve_in": "HSE06, DD-r²SCAN, HISS and r²SCAN", "barrier_on_the_curves_eV": {"HSE06": "over 2.5", "DD-r²SCAN": "over 2.5", "HISS": "over 2.5"}, "Marcus's_barrier_eV": {"HSE06": 1.98, "DD-r²SCAN": "over 2.5", "HISS": 2.34, "r²SCAN": 1.36}, "emitted_light_eV": {"HSE06": 2.69, "DD-r²SCAN": 3.25, "HISS": 3.03, "r²SCAN": 2.17}, "its_width_at_0_K_eV": {"HSE06": 0.46, "DD-r²SCAN": 0.47, "HISS": 0.47, "r²SCAN": 0.46}, "absorbed_light_that_frees_the_carrier_eV": {"HSE06": 4.46, "DD-r²SCAN": 5.09, "HISS": 4.94, "r²SCAN": 3.84}, "doubts_on_the_cross_section": "In HSE06 the capture releases over three times its relaxation energy, where one vibration gives far too little, and other routes usually take over. An attractive centre often captures much faster through its hydrogen-like states.", "direct_multiphonon_cross_section_at_300_K_cm²": {"HSE06": "under 1e-24", "DD-r²SCAN": "under 1e-24", "HISS": "under 1e-24", "r²SCAN": 1.3e-23}, "in_HSE06": {"coupling_eV_per_u½Å": 0.016, "coupling_taken_at": "Hf_Si–P_Si(-2)", "Sommerfeld_factor_at_300_K": 62.0}}, "agreement_between_methods": {"the_level_lies": {"in the gap's upper half": "HSE06, DD-r²SCAN, HISS and r²SCAN"}, "the_lower_barrier_on_the_curves_is": {"the electron's": "HSE06, DD-r²SCAN, HISS and r²SCAN"}, "the_electron's_capture_is": {"inverted": "HSE06, DD-r²SCAN, HISS and r²SCAN"}, "the_hole's_capture_is": {"inverted": "HSE06, DD-r²SCAN, HISS and r²SCAN"}, "range_of_λ_among_the_hybrids_as_percent_of_its_mean": 7}, "atoms_in_HSE06": {"orbital_that_takes_the_carrier": "By Löwdin's projections at x = 0.5 and one k-point, which can make like atoms differ, it has 58% on P1 (mostly p), 8% on N1 (mostly p), 7% on N6 (mostly p) and 5% on Hf1 (mostly d), and 1% on the half of the atoms that is furthest from the defect.", "bonds_and_near_distances_that_change_most_Å_from_-2_to_-3": ["N2–Hf1 2.885 → 3.168", "N3–Hf1 2.587 → 2.372", "N1–P1 1.730 → 1.833", "N6–Si1 1.914 → 1.830", "N7–Hf1 2.005 → 2.088", "N3–P1 1.752 → 1.826"], "columns": "atom | place at x = 0, in Å from the defect's middle | move to x = 1, in Å | moments at x = 0 and 1, in μB | Bader charges likewise", "nearest_atoms": ["Hf1 | 0.51 -0.46 0.69 | -0.07 -0.01 -0.23 | 0.05 0.00 | 2.47 2.46", "P1 | -1.16 0.61 -1.33 | -0.10 0.01 0.01 | 0.49 0.00 | 1.31 0.69", "N1 | -0.02 0.94 -2.58 | 0.08 -0.01 0.03 | 0.09 0.00 | -2.26 -2.25", "N2 | 0.32 0.89 3.23 | 0.01 0.04 0.07 | 0.00 0.00 | -2.31 -2.32", "N4 | 1.76 -1.15 -0.97 | 0.03 -0.03 -0.07 | 0.00 0.00 | -2.25 -2.25", "N6 | 1.04 1.36 0.31 | 0.10 -0.01 0.06 | 0.07 0.00 | -2.06 -2.12", "N7 | 1.93 -1.27 1.85 | -0.07 0.05 -0.06 | 0.01 0.00 | -2.21 -2.25", "Si1 | 2.79 2.14 0.32 | 0.01 -0.01 0.03 | 0.01 0.00 | 3.18 3.18"]}, "curves_in_HSE06": {"columns": "x | Q in u½Å | the cell's energy in eV above its own minimum, of Hf_Si–P_Si(-2) | of Hf_Si–P_Si(-3). Brackets mark a point that the curve leaves out, as one charge's electrons are changing their state there or before it, and a dash one that wasn't obtained.", "points": ["-1.93 | -6.90 | 2.606 | 5.704", "-1.44 | -5.13 | 1.411 | 4.036", "-0.96 | -3.42 | 0.610 | 2.654", "-0.47 | -1.68 | 0.144 | 1.531", "0.00 | 0.00 | 0.000 | 0.727", "0.25 | 0.89 | 0.039 | 0.416", "0.50 | 1.78 | 0.157 | 0.188", "0.75 | 2.67 | 0.354 | 0.048", "1.00 | 3.57 | 0.631 | 0.000", "1.43 | 5.10 | 1.299 | 0.150", "1.85 | 6.60 | 2.189 | 0.613", "2.27 | 8.10 | (3.173) | 1.411", "2.71 | 9.65 | – | 2.607"]}, "host_crystal": {"primitive_cell_Å": ["0.0000 0.0000 -2.9061", "3.8027 -6.5865 0.0000", "-7.6055 0.0000 0.0000"], "supercell_matrix": [[0, 2, 1], [0, 1, -1], [-4, -1, 0]], "nearest_image_Å": 13.2, "means_over_directions_in_r²SCAN": {"optical_permittivity": 4.02, "static_permittivity": 7.75, "mean_longitudinal_optical_phonon_meV": 130}, "masses_of_one_band_and_valley_in_HSE06": {"electron": {"density_of_states": 0.71, "harmonic_mean": 0.47}, "hole": {"density_of_states": 1.0, "harmonic_mean": 0.96}}}, "notes_on_the_results": {"notes_with_values_in_HSE06_unless_they_name_another_method": ["This Hf_Si–P_Si(-2) lies 0.85 eV above the lowest that was found at that charge, and so is metastable. The level between the two charges' lowest states is at 4.38 eV from the valence band's edge.", "In Hf_Si–P_Si(-2), Hf has left its site.", "In Hf_Si–P_Si(-2), P has left its site.", "Hf_Si–P_Si(-2) is never the lowest charge (a negative U), by at least 0.27 eV: -1 and -3 are equal at 4.66 eV from the valence band's edge.", "In Hf_Si–P_Si(-3), Hf has left its site.", "In Hf_Si–P_Si(-3), P has left its site."]}, "run_times": ["HSE06 relaxation and search for lower electronic states in our DFT code, 4 runs (168 atoms): 22 to 33 s each on one H100.", "HSE06 in our DFT code: both charges' relaxations, the points of both curves, and the searches for lower electronic states (168 atoms): 206 s on one H100.", "HSE06 relaxation of the perfect supercell, and band edges in the primitive cell, in our DFT code (168 atoms): 27 s on one H200.", "HSE06 electron–phonon couplings with the band edges in our DFT code (168 atoms): 108 s on one H100.", "DD-r²SCAN in our DFT code: both charges' relaxations, the points of both curves, and the searches for lower electronic states (168 atoms): 200 s on one H100.", "DD-r²SCAN relaxation of the perfect supercell, and band edges in the primitive cell, in our DFT code (168 atoms): 17 s on one H200.", "HISS in our DFT code: both charges' relaxations, the points of both curves, and the searches for lower electronic states (168 atoms): 235 s on one H100.", "HISS relaxation of the perfect supercell, and band edges in the primitive cell, in our DFT code (168 atoms): 37 s on one H200.", "r²SCAN in our DFT code: both charges' relaxations, the points of both curves, and the searches for lower electronic states (168 atoms): 641 s on 32 vCPUs (AMD EPYC 9755).", "r²SCAN relaxation of the perfect supercell, and band edges in the primitive cell, in our DFT code (168 atoms): 12 s on 32 vCPUs (AMD EPYC)."]}